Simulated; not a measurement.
{"formula": "CaZnGa", "space_group": "Pnma", "property": "orbital make-up of the electronic states", "method": {"name": "r²SCAN, with Löwdin's projections of the states", "program": "our DFT code", "known_error": "In our tests on 61 crystals, our DFT code and VASP agreed within 0.05 eV on a centre and 1 point on a share nine times in ten, but another choice of orbitals often changes a share by 10 to 60% of itself, and typically moves a centre by 0.1 eV, or by 0.3 for an early metal's d and 0.7 for a metal's p."}, "notes": ["Our DFT code projects the states on free atoms' orbitals, made orthogonal by Löwdin's method, and our own script averages over energy, so counts and shares are approximate.", "A shell's centre is the mean energy of the middle 80% of its filled states, over all its element's atoms, and its marks are the means around their 10% and 90% points. Its count includes its share of the bonds, so a formally empty shell has one too.", "In our tests against measurement (in arXiv:1505.05245 and arXiv:2007.11150), r²SCAN put the d states of Zn and Cd 1.6 to 3.2 eV too high.", "Energies are from the Fermi level, and states are counted down to −17 eV. A shell may have gaps between its marks, so its centre is a mean and needn't be a level. Weight in a distant band can pull a mark far out, and the centre too.", "Densities of states are of both spins, and are converged to about 5%, except beside narrow peaks and in dips. Those at the Fermi level are averaged over about 0.1 eV, so beside a steep edge they take in its tail.", "The rest of the states lies in shells that aren't named, such as most elements' outer s, or in no orbital, as between the atoms. Most metals' empty p shells aren't projected on, so their neighbours' counts and shares take in part of that weight.", "The empty d shell of Ca is projected on for the shares, and not for the counts.", "The d shell of Ca is wide enough to take in part of the neighbours' states, so its weight at the Fermi level can be too high."], "caution": "The crystal's structure or ground state is in some doubt; see the notes after the results.", "values": {"filled_shells": {"Zn 3d": {"electrons_per_atom": 10.0, "centre_eV": -7.34, "lower_mark_eV": -7.6, "upper_mark_eV": -7.1}, "Ga 4s": {"electrons_per_atom": 1.6, "centre_eV": -6.19, "lower_mark_eV": -8.2, "upper_mark_eV": -2.6}, "Ga 4p": {"electrons_per_atom": 3.4, "centre_eV": -1.93, "lower_mark_eV": -5.3, "upper_mark_eV": -0.4}}, "states_at_the_fermi_level_per_eV_per_atom": 0.45, "mean_states_per_eV_per_atom_in_ranges_from_the_fermi_level": {"−1.5 to 0 eV": 0.5, "−0.3 to 0 eV": 0.41, "0 to 0.3 eV": 0.37, "0 to 1.5 eV": 0.35}, "shares_at_the_fermi_level_percent": {"Ga 4p": 52, "Ca 3d": 33, "Ga 4s": 2, "Zn 3d": 1, "the rest": 12}, "states_at_the_fermi_level_per_eV_per_atom_of_its_element": {"Ca 3d": 0.45, "Zn 3d": 0.014, "Ga 4s": 0.022, "Ga 4p": 0.7}}, "structure": {"cell": {"a": 7.24, "b": 4.447, "c": 7.708}, "sites": [["Ca", "4c", 0.0005, 0.25, 0.2084], ["Zn", "4c", 0.3061, 0.25, 0.9165], ["Ga", "4c", 0.1974, 0.25, 0.5869]], "relaxed_in": "r²SCAN", "starting_structure": "a calculated one from the Open Quantum Materials Database"}, "ground_state": {"method": "r²SCAN", "program": "our DFT code", "energy_above_hull_meV_per_atom": 5, "magnetic_order": "none"}, "notes_on_the_results": {"notes": ["Within 1.5 eV of the Fermi level the density of states, per eV and atom and averaged over about 0.1 eV, is highest (0.60) at −0.95 eV. It stays above half of that from −2.03 to +0.58 eV, which reaches beyond those 1.5 eV. Within 1.5 eV of the Fermi level it is lowest (0.24) at +0.85 eV.", "The remaining notes are on the crystal's structure and ground state.", "The crystal lies 5 meV per atom above another structure of this formula, one from our own calculations in space group Imm2."]}, "run_times": {"this_property": ["Our DFT code, r²SCAN single point with density of states, 2 runs (12 atoms, 200 k-points, 1,215-point k-mesh for the density of states): 30 to 31 s each on 16 vCPUs (AMD EPYC).", "Of these, the runs added for the analysis of the shells (methods run: r²SCAN) used 8.3 vCPU-minutes.", "Of these, the runs added for the analysis of the Fermi level (methods run: r²SCAN) used 8.0 vCPU-minutes.", "A calculation may also rest on runs that weren't added for it."]}}